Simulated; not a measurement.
{"subject": "Segregation of Sb in place of Si to the coincidence interface of Si-terminated CoSi2(111) with Ti(0001)", "series": ["Guests in place of Si at the coincidence interface of Si-terminated CoSi2(111) with Ti(0001), in which the guest changes", "Sb in place of Si at the interfaces of CoSi2 (fluorite), in which the other material or the faces that meet changes"], "method": "Plane-wave PAW r²SCAN, at a cutoff of 510 eV, with no spin–orbit coupling, zero-point energy or entropy. The periodic cell has 153 sites and one guest for every 0.86 nm² of the interface, 9.9 Å from its images. Its size is fixed, and its second interface, whose atoms are held, is 15.2 Å away across the CoSi2. The learned potential PET-MAD proposed forms at the interface from 46 starts. r²SCAN relaxed 6 of those forms, mostly the likeliest to be lowest. The perfect crystal, in a cell of 96 sites, was searched likewise. Throughout, the perfect crystal included, the guest replaces one Si atom. It may prefer another sort of site, which isn't compared here. A guest beside a vacancy wasn't tried, and a large one may lie lower there. Nor was it tried on the sites of the Ti or inside that, where it may lie lower. Relaxations ran to 0.015 eV/Å, looser than the program's default, on 4 k-points with a Gaussian smearing of 0.25 eV. Each energy is a single point on 30 k-points, at a smearing of 0.15 eV, with a search for lower electronic states, extrapolated to no smearing. In those the program solves a few k-points and interpolates to the rest, which isn't its default, and the search's trials take a coarser mesh. The other cells' meshes are about as dense. The other methods are such single points on r²SCAN's lowest structures, scaled to their own volume of CoSi2: PBEsol (390 eV, lengths × 0.9993) and RPBE (390 eV, lengths × 1.0144). Neighbours are an element's atoms up to 1.25 times as far as its nearest. A Bader charge is left out where the program warned that the basins are ill-defined. A segregation energy is a form's energy less that of the guest's lowest form in the perfect crystal, so a negative one means that the interface binds it. Whether the guest would dissolve or precipitate isn't tested.", "known_errors": "In our tests on 6 cases at interfaces, twice the area moved the lowest segregation energy by 0.04 eV on average (8% of the mean size, and at most 0.11 eV), and the change in the work of separation by 0.07 eV on average (8% of the mean size, and at most 0.18 eV). Harder searches on other potentials found a form over 0.05 eV lower, in the bulk or at the interface, in none of 20 random cases, and on the faces in 4 of 20. None of those tests had a compound wire or SiO2. ", "lab_check": "Too few measurements could be compared to pass or fail our segregation energies at interfaces. Against the only one, a loosely measured enthalpy at Al's interface with Al₂O₃, r²SCAN bound the guest too weakly, by 57% of the measured size.", "clean_interface": {"method": "r²SCAN", "surface_cells_of_wire_and_partner": [7, 12], "angle_between_their_shortest_lattice_vectors_deg": 10.9, "wire_strain_percent": 0, "partner_principal_strains_percent": [-2.2, -2.2], "wire_thickness_A": 15.2, "partner_thickness_A": 9.3, "wire_atoms_in_a_full_layer": 21, "wire_atoms_added_at_the_interface": 0, "wires_outer_layers": [{"atoms": 21, "spacing_from_the_partners_first_layer_A": 2.54}], "pairs_across_the_interface": {"Co-Ti": {"shortest_A": 2.64, "within_3.43_A": {"pairs_per_nm2": 22.2, "mean_A": 2.83}}, "Si-Ti": {"shortest_A": 2.46, "within_3.25_A": {"pairs_per_nm2": 37.4, "mean_A": 2.69}}}, "a_layer_of_the_wire": "It has 3 planes, over which its values are means. The outermost plane is 1.81 Å from the partner's first layer.", "work_of_separation_J_m2": 4.07, "work_of_parting_one_layer_within_the_wire_J_m2": 3.36, "partner": "Every layer of it has distorted, by 0.51 to 0.93 Å.", "doubts": ["Some of these results are doubtful; see the notes after them."], "found_by": "learned potentials' searches over translations and the number of the wire's formula units, with the lowest forms relaxed in r²SCAN. The orientation and termination were chosen, and the interface was kept sharp.", "notes_on_the_results": {"doubts": ["It has an electronic state 0.18 eV a cell below the one in which it was relaxed."]}}, "doubts": ["Some of these results are doubtful; see the notes after them."], "in_the_perfect_crystal": [{"form": "in place of Si", "r²SCAN": {"site_without_the_guest": {"neighbours": "4 Co at a mean 2.30 Å and 6 Si at a mean 2.66 Å", "Voronoi_volume_A3": 13.5}, "guest_to_neighbours_A": {"Co": [2.4, 2.4, 2.4, 2.4], "Si": [2.75, 2.75, 2.75, 2.75, 2.75, 2.75]}, "guest_Voronoi_volume_A3": 15.0, "largest_move_of_the_host_A": 0.1, "guest_Bader_charge_e": 0.32}}], "at_the_interface": [{"form": "in place of Si, 0.2 Å from the plane", "such_places_per_nm2": 3.5, "r²SCAN": {"site_without_the_guest": {"neighbours": "3 Co at a mean 2.27 Å, 4 Ti at a mean 2.67 Å and 3 Si at a mean 2.66 Å", "Voronoi_volume_A3": 12.9}, "guest_off_that_site_A": 0.64, "guest_to_neighbours_A": {"Co": [2.46, 2.53, 2.55], "Ti": [2.66, 2.69, 2.73, 2.73, 3.15], "Si": [3.0, 3.12, 3.22, 3.65, 3.73]}, "guest_Voronoi_volume_A3": 15.6, "largest_move_of_the_host_A": 0.64, "guest_Bader_charge_e": -0.77}}, {"form": "in place of Si, 0.9 Å from the plane", "such_places_per_nm2": 3.5, "r²SCAN": {"site_without_the_guest": {"neighbours": "3 Co at a mean 2.27 Å, 4 Ti at a mean 2.69 Å and 3 Si at a mean 2.64 Å", "Voronoi_volume_A3": 13.2}, "guest_to_neighbours_A": {"Co": [2.39, 2.46, 2.48], "Ti": [2.71, 2.72, 2.74, 2.75], "Si": [2.79, 2.85, 2.98]}, "guest_Voronoi_volume_A3": 15.3, "largest_move_of_the_host_A": 0.59, "segregation_energy_eV": -0.44}}, {"form": "in place of Si, 2.4 Å from the plane (the roomiest site)", "such_places_per_nm2": 3.5, "r²SCAN": {"site_without_the_guest": {"neighbours": "4 Co at a mean 2.34 Å and 6 Si at a mean 2.60 Å", "Voronoi_volume_A3": 13.2}, "guest_to_neighbours_A": {"Co": [2.39, 2.42, 2.43, 2.48], "Si": [2.69, 2.69, 2.7, 2.74, 2.74, 2.8]}, "guest_Voronoi_volume_A3": 15.0, "largest_move_of_the_host_A": 0.62, "guest_Bader_charge_e": 0.31, "segregation_energy_eV": 0.06}}, {"form": "in place of Si, 0.8 Å from the plane (the tightest site)", "such_places_per_nm2": 1.17, "r²SCAN": {"site_without_the_guest": {"neighbours": "3 Co at a mean 2.28 Å, 4 Ti at a mean 2.64 Å and 3 Si at a mean 2.67 Å", "Voronoi_volume_A3": 12.6}, "guest_to_neighbours_A": {"Co": [2.44, 2.44, 2.44], "Ti": [2.61, 2.77, 2.77, 2.78, 3.19, 3.19, 3.19], "Si": [2.89, 2.89, 2.9]}, "guest_Voronoi_volume_A3": 14.5, "largest_move_of_the_host_A": 0.29, "guest_Bader_charge_e": -0.63, "segregation_energy_eV": 0.1}}, {"form": "in place of Si, 2.4 Å from the plane", "such_places_per_nm2": 3.5, "r²SCAN": {"site_without_the_guest": {"neighbours": "4 Co at a mean 2.30 Å, 6 Si at a mean 2.67 Å and 1 Ti at a mean 2.76 Å", "Voronoi_volume_A3": 12.9}, "guest_to_neighbours_A": {"Co": [2.37, 2.41, 2.41, 2.42], "Si": [2.7, 2.72, 2.73, 2.83, 2.84, 2.92], "Ti": [2.86]}, "guest_Voronoi_volume_A3": 14.7, "largest_move_of_the_host_A": 0.61, "segregation_energy_eV": 0.18}}, {"form": "in place of Si, 2.4 Å from the plane", "such_places_per_nm2": 1.17, "r²SCAN": {"site_without_the_guest": {"neighbours": "4 Co at a mean 2.31 Å, 6 Si at a mean 2.66 Å and 1 Ti at a mean 2.87 Å", "Voronoi_volume_A3": 13.0}, "guest_to_neighbours_A": {"Co": [2.38, 2.42, 2.42, 2.42], "Si": [2.72, 2.72, 2.73, 2.86, 2.86, 2.86], "Ti": [2.94]}, "guest_Voronoi_volume_A3": 14.9, "largest_move_of_the_host_A": 0.19, "segregation_energy_eV": 0.19}}], "cohesion": {"method": "The cell is parted between its two materials by 13 Å of vacuum, with a dipole correction, and relaxed. The change in the work of separation is the guest's energy on the faces less that in its lowest form at the interface (Rice and Wang's measure), so a positive one strengthens it and a negative one embrittles it. This is ideal brittle parting, with no plasticity, and it matters only as far as the guest gathers there. r²SCAN relaxed 2 of the potential's forms on the faces. The two materials stay joined at the cell's second interface.", "lab_check": "This sort missed its lab check, of the sign of a guest's effect on adhesion. With the guest in the lowest form that counted on either face, r²SCAN (in some cases r²SCAN+rVV10) had the right sign in 12 of 13 cases where it lowers a measured adhesion, and in 6 of 11 where it raises one (3 of 11 before we found values on oxides' faces unsound, and stopped counting them). With the guest kept on the wire's face those were 9 of 13 and 9 of 11. Most of the measurements are loose, and a bare face can be far more reactive than a real one.", "doubts": ["Some of these results are doubtful; see the notes after them."], "with_the_guest_on_the_face_of_the_wire": {"form": "in place of Si, 0.6 Å beyond the outermost plane of the face of CoSi2", "r²SCAN": {"site_without_the_guest": {"neighbours": "3 Co at a mean 2.27 Å and 3 Si at a mean 2.59 Å"}, "guest_off_that_site_A": 0.57, "guest_to_neighbours_A": {"Co": [2.5, 2.5, 2.5], "Si": [2.95, 2.95, 2.95]}, "largest_move_of_the_host_A": 0.04, "guest_Bader_charge_e": 0.25, "change_in_work_function_eV": -0.22, "segregation_energy_eV": -2.37}, "change_in_work_of_separation_eV_per_guest": {"r²SCAN": -1.82, "PBEsol": -1.52, "RPBE": -1.68}}, "with_the_guest_on_the_face_of_the_other_material": {"form": "1.3 Å beyond the outermost plane of the face of Ti, with one Si site left empty on the other face", "r²SCAN": {"site_without_the_guest": {"neighbours": "3 Co at a mean 2.27 Å and 3 Si at a mean 2.59 Å"}, "guest_to_neighbours_A": {"Ti": [2.84, 2.94, 3.01, 3.03, 3.03, 3.04, 3.06]}, "largest_move_of_the_host_A": 1.86, "guest_Bader_charge_e": -1.39, "change_in_work_function_eV": 0.11}}, "notes_on_the_results": {"doubts": ["In r²SCAN, PBEsol and RPBE, on the faces, the cell without the guest is magnetic, and the guest can change its moments.", "The clean CoSi2 parts more easily within itself, so this isn't where the joint would break, and its own atoms may also gain by staying on the other face."]}}, "structure": {"about": "The lowest form at the interface, relaxed in r²SCAN, in Å, from the guest outwards. The interface is normal to z.", "cell": [[9.396, 3.255, 0.0], [-7.517, 6.51, 0.0], [0.0, 0.0, 24.549]], "atoms": "Sb 0.00 0.00 0.00; Co -1.73 1.19 -1.28; Co 1.95 0.97 -1.28; Co 0.16 -2.17 -1.32; Ti 2.20 -1.28 0.76; Ti 0.04 2.56 0.82; Ti -0.74 -2.20 1.44; Ti -2.22 0.09 1.59; Si -1.73 -1.05 -2.21; Si 0.15 2.20 -2.20; Ti 0.21 0.71 3.06; Si 2.03 -1.13 -2.23; Ti 2.76 1.36 1.30; Si -3.58 -0.07 -0.71; Si -1.82 -3.17 -0.74; Si 2.13 3.10 -0.72; Si -1.69 3.46 -0.74; Si 2.01 -3.30 -0.71; Si 3.96 -0.03 -0.69; Ti -3.49 2.23 0.47; Si -1.71 1.10 -3.65; Si 0.15 -2.15 -3.66; Si 2.00 1.05 -3.66; Ti 0.65 -1.96 3.84; Ti 2.71 -0.17 3.45; Ti -3.76 -2.13 1.14; Co -3.65 -2.17 -1.50; Ti 0.04 -4.51 0.42; Co 0.24 4.36 -1.32; Ti -2.11 -1.76 3.69; Co 3.88 -2.19 -1.37; Ti 1.95 -3.65 2.18; Ti 1.73 3.10 3.15; Si -3.61 2.16 -2.23; Ti -1.09 3.26 3.36; Si 0.18 -4.32 -2.24; Ti -3.17 1.53 3.37; Co -1.73 -1.07 -4.47; Si 3.87 2.13 -2.21; Co 0.16 2.17 -4.46; Co 2.03 -1.10 -4.49; Ti 4.68 -1.84 1.36; Si 0.15 0.00 -5.23; Ti -0.72 -4.11 3.51; Ti -5.33 0.40 1.25; Ti -1.66 0.23 5.40; Si -3.61 -2.17 -3.78; Si 0.16 4.34 -3.68; Co -5.47 1.06 -1.37; Si 3.91 -2.18 -3.70; Ti 3.66 -2.50 3.88; Ti -4.75 -0.79 3.49; Ti 0.97 -0.49 5.93; Ti 0.23 2.17 5.63; Co -3.60 2.15 -4.47; Co 0.15 -4.33 -4.47; Co 3.87 2.15 -4.47; Si 5.80 -1.09 -2.23; Si -3.63 -0.02 -5.24; Si -1.73 3.24 -5.23; Si -1.73 -3.25 -5.24; Ti 5.33 -0.33 3.53; Ti 2.96 1.66 5.48; Si 2.02 3.26 -5.23; Si 2.04 -3.27 -5.24; Si 3.91 -0.02 -5.25; Si -5.49 1.07 -3.70; Ti -0.72 -2.70 6.19; Si -1.74 -1.09 -6.77; Ti -2.66 2.81 5.94; Si 0.14 2.16 -6.76; Si 2.03 -1.10 -6.78; Ti -3.75 -2.20 5.85; Ti 7.05 -1.25 1.46; Co 5.80 -1.10 -4.48; Ti 3.93 -1.07 6.19; Ti -5.61 1.97 4.48; Co 0.15 -0.01 -7.52; Ti -4.41 0.41 6.16; Ti 2.03 -3.21 6.97; Si -3.62 2.15 -6.77; Ti -0.57 0.69 7.97; Si 0.14 -4.34 -6.77; Si 3.90 2.15 -6.77; Co -3.62 -0.02 -7.54; Co -1.74 3.24 -7.53; Co -1.74 -3.26 -7.54; Co 2.02 3.25 -7.52; Co 2.03 -3.27 -7.53; Ti 1.75 2.27 7.97; Co 3.91 -0.01 -7.55; Si -1.74 1.07 -8.29; Ti -2.39 -1.27 8.12; Si 0.15 -2.18 -8.28; Si 2.02 1.08 -8.29; Ti 2.19 -0.34 8.32; Ti -0.78 3.49 7.97; Ti 6.83 -1.48 5.57; Si 5.78 -1.10 -6.78; Ti -3.06 1.62 8.32; Ti 0.21 -2.15 8.92; Si -3.62 -2.18 -8.33; Si 0.14 4.33 -8.29; Ti 4.35 1.68 8.12; Si 3.90 -2.19 -8.29; Ti -7.30 0.97 6.00; Ti -0.62 -4.59 8.32; Si 0.14 0.00 -9.82; Ti 3.88 -2.28 8.92; Si -5.50 1.07 -8.29; Ti 5.95 -0.47 8.12; Si 0.29 0.01 10.26; Si -3.62 -0.03 -9.83; Si -1.73 3.23 -9.82; Si -1.75 -3.27 -9.83; Si 2.00 3.23 -9.82; Si 2.02 -3.27 -9.82; Ti -5.58 1.11 8.92; Si 3.90 -0.01 -9.84; Co -1.74 1.07 -10.59; Co 0.13 -2.16 -10.58; Si -3.63 -0.10 10.20; Co 2.01 1.08 -10.59; Si -1.82 -3.22 10.20; Si -1.79 3.09 10.26; Si 3.97 0.02 10.20; Si 1.90 3.35 10.26; Co -1.68 -1.05 10.78; Si 2.01 -3.27 10.29; Co 0.13 2.15 10.80; Co 2.11 -1.13 10.89; Co 0.13 4.32 -10.59; Co -3.62 -2.19 -10.66; Co 3.92 -2.19 -10.58; Si -1.74 -1.09 -11.39; Si 2.04 -1.10 -11.34; Si 0.14 2.15 -11.39; Co 3.80 2.18 10.78; Co -3.70 2.08 10.89; Co 0.11 -4.26 10.89; Si -1.76 1.06 11.70; Si 2.02 1.06 11.70; Si 0.15 -2.13 11.73; Co -5.52 1.05 -10.58; Si -3.63 2.13 -11.34; Si 0.12 -4.34 -11.34; Si 3.88 2.15 -11.39; Co 5.78 -1.20 10.78; Si -3.63 -2.19 11.63; Si 0.13 4.33 11.70; Si 3.93 -2.24 11.73; Si 5.78 -1.11 -11.39; Si -5.57 1.05 11.73"}, "notes_on_the_results": {"doubts": ["In r²SCAN, at the interface, the cell without the guest is magnetic, which may be an artefact."]}, "run_times": ["relaxations with the learned potential PET-MAD, which propose the guest's sites, 3 runs (96 to 153 atoms): 59 to 482 s each on 16 vCPUs (AMD EPYC, Intel Xeon).", "r²SCAN relaxation, 13 runs (96 to 153 atoms): 70 to 2,192 s each on 8 vCPUs (AMD EPYC, Intel Xeon).", "r²SCAN single point, with a search for lower electronic states, in the DFT code, 2 runs (96 atoms): 396 to 477 s each on 8 vCPUs (AMD EPYC).", "PBEsol stresses of the perfect crystal, for its lattice, in the DFT code (3 atoms): 6 s on 16 vCPUs (AMD EPYC).", "PBEsol single point, with a search for lower electronic states, in the DFT code, 2 runs (96 atoms): 176 to 324 s each on 8 vCPUs (AMD EPYC, Intel Xeon).", "RPBE stresses of the perfect crystal, for its lattice, in the DFT code (3 atoms): 6 s on 16 vCPUs (AMD EPYC).", "RPBE single point, with a search for lower electronic states, in the DFT code, 2 runs (96 atoms): 163 to 183 s each on 8 vCPUs (AMD EPYC).", "r²SCAN single point, with a search for lower electronic states, in the DFT code (153 atoms): 7,226 s on 16 vCPUs (AMD EPYC).", "r²SCAN single point, with a search for lower electronic states, in the DFT code, 8 runs (153 atoms): 57 to 358 s each on one H100.", "PBEsol single point, with a search for lower electronic states, in the DFT code, 3 runs (153 atoms): 21 to 52 s each on one H100.", "PBEsol single point, with a search for lower electronic states, in the DFT code, 2 runs (153 atoms): 17 to 31 s each on one H200.", "RPBE single point, with a search for lower electronic states, in the DFT code, 3 runs (153 atoms): 32 to 40 s each on one H100.", "RPBE single point, with a search for lower electronic states, in the DFT code, 2 runs (153 atoms): 24 to 29 s each on one H200.", "r²SCAN relaxation (153 atoms): 25 s on one H200.", "r²SCAN relaxation, 3 runs (153 atoms): 62 to 191 s each on one H100.", "r²SCAN single point, with a search for lower electronic states, in the DFT code (153 atoms): 63 s on one H200."]}